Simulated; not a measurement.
{"formula": "CaCuMg14O16", "space_group": "Pmmm", "property": "orbital make-up of the electronic states", "method": {"name": "r²SCAN+U (U = 3 eV on Cu), with Löwdin's projections of the states", "program": "our DFT code", "known_error": "In our tests on eleven compounds of Cr to Ni, VASP's U, which acts on other orbitals than our DFT code's, gave the d states 1 to 9 points more of the valence edge, in one made the lowest empty state another band's, and moved the d states' centre up by up to 0.4 eV and the anion's p down by up to 0.6 in the five where those were compared, while another choice of orbitals often changes a share by 10 to 60% of itself."}, "notes": ["Our DFT code projects the states on free atoms' orbitals, made orthogonal by Löwdin's method, and our own script averages over energy, so counts and shares are approximate.", "A shell's centre is the mean energy of the middle 80% of its filled states, over all its element's atoms, and its marks are the means around their 10% and 90% points. Its count includes its share of the bonds, so a formally empty shell has one too.", "What a shell has below the lowest energy that is counted, as in the 2s bands of N, O and F, is left out, so its count can be short.", "Energies are from the valence-band top, and states are counted down to −12 eV. A shell may have gaps between its marks, so its centre is a mean and needn't be a level. Weight in a distant band can pull a mark far out, and the centre too.", "The U lowers the filled states of the shell that it acts on and raises the empty ones, so these figures depend on its size.", "The shares of the highest filled and the lowest empty state are means over any states that are degenerate with them. Those within 0.3 eV can differ, since a flatter band nearby can outweigh that state.", "The rest of the states lies in shells that aren't named, such as most elements' outer s, or in no orbital, as between the atoms. Most metals' empty p shells aren't projected on, so their neighbours' counts and shares take in part of that weight.", "The empty d shell of Ca is projected on for the shares, and not for the counts.", "The d shell of Ca is wide enough to take in part of the neighbours' states, so its weight in the filled states can be too high.", "The remaining notes are on the crystal's structure and ground state.", "In our tests on ten oxides and oxychlorides of divalent Cu, the gap in r²SCAN with a U missed measured ones by 0.4 eV on average, and was from 1.0 too narrow to 0.4 too wide.", "r²SCAN+U can choose the wrong magnetic order, or give one to a crystal that really has none.", "With a U, an order of the d orbitals can distort a crystal far more than it really does."], "caution": "The crystal's structure or ground state is in some doubt; see the notes after the results.", "structure": {"cell": {"a": 4.276, "b": 8.442, "c": 8.538}, "sites": [["Ca", "1a", 0, 0, 0], ["Cu", "1g", 0, 0.5, 0.5], ["Mg", "1c", 0, 0, 0.5], ["Mg", "1e", 0, 0.5, 0], ["Mg", "2o", 0.5, 0.256, 0], ["Mg", "2p", 0.5, 0.2542, 0.5], ["Mg", "2s", 0.5, 0, 0.2562], ["Mg", "2t", 0.5, 0.5, 0.2503], ["Mg", "4u", 0, 0.2558, 0.2521], ["O", "1b", 0.5, 0, 0], ["O", "1d", 0.5, 0, 0.5], ["O", "1f", 0.5, 0.5, 0], ["O", "1h", 0.5, 0.5, 0.5], ["O", "2m", 0, 0.2626, 0], ["O", "2n", 0, 0.2588, 0.5], ["O", "2q", 0, 0, 0.2653], ["O", "2r", 0, 0.5, 0.2434], ["O", "4v", 0.5, 0.2501, 0.251]], "relaxed_in": "r²SCAN+U (U = 3 eV on Cu)", "starting_structure": "a calculated one from the Alexandria database"}, "values": {"filled_shells": {"Cu 3d": {"electrons_per_atom": 9.2, "centre_eV": -3.94, "lower_mark_eV": -5.8, "upper_mark_eV": -1.6}, "O 2p": {"electrons_per_atom": 5.5, "centre_eV": -2.93, "lower_mark_eV": -4.9, "upper_mark_eV": -1.6}}, "shares_within_0.3_eV_of_the_valence_band_top_percent": {"O 2p": 63, "Cu 3d": 33, "the rest": 3}, "shares_within_0.3_eV_of_the_conduction_band_bottom_percent": {"Cu 3d": 67, "O 2p": 29, "the rest": 4}, "shares_of_the_highest_filled_state_percent": {"O 2p": 64, "Cu 3d": 33, "the rest": 3}, "shares_of_the_lowest_empty_state_percent": {"Cu 3d": 68, "O 2p": 27, "the rest": 5}}, "ground_state": {"method": "r²SCAN+U", "program": "our DFT code", "energy_above_hull_meV_per_atom": 50, "magnetic_order": "antiferromagnetic"}, "notes_on_the_results": {"notes": ["The remaining notes are on the crystal's structure and ground state.", "The crystal's relaxation began in space group P4/mmm with 32 atoms in the primitive cell, and didn't keep that symmetry.", "Another structure of this formula, one from the Materials Project in space group Pmmm too but with its atoms arranged differently, lies 6 meV per atom below the crystal.", "The electrons with a U may settle in several states, and this is the lowest that a search found in this cell."]}, "run_times": {"this_property": ["Our DFT code, r²SCAN+U single point with density of states, 2 runs (64 atoms, 3×3×3 k-mesh, 7×7×7 k-mesh for the density of states, spin-polarised): 6.0 to 11 min each on 16 vCPUs (Intel Xeon).", "Of these, the runs added for the analysis of the shells (methods run: r²SCAN+U) used 2.9 vCPU-hours.", "Of these, the runs added for the analysis of the band edges (methods run: r²SCAN+U) used 96 vCPU-minutes.", "A calculation may also rest on runs that weren't added for it."]}}